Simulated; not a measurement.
{"formula": "Sr4Ca3Ag", "space_group": "P4/mmm", "property": "magnetic moments under pressure", "method": {"name": "r²SCAN, from cells of slightly less and more volume with the shape and atoms relaxed, at 0 K", "program": "dft", "known_error": "In our tests of r²SCAN on three strongly magnetic metals, the net moment's fall with pressure was within 12% of the measured one in two of them, but three times too small in YFe₂, and in 29 crystals whose d ln m/d ln V was 1 or more, another meta-GGA found no magnetic order in half, and typically differed by a factor of two in the rest."}, "caution": "Some of these results are doubtful; see the notes after them.", "structure": {"cell": {"a": 4.03, "c": 21.763}, "sites": [["Sr", "2g", 0, 0, 0.1377], ["Sr", "2g", 0, 0, 0.4144], ["Ca", "1c", 0.5, 0.5, 0], ["Ca", "2h", 0.5, 0.5, 0.2753], ["Ag", "1d", 0.5, 0.5, 0.5]], "relaxed_in": "r²SCAN", "starting_structure": "a calculated one from the Alexandria database"}, "values": {"log_moment_slope_with_log_volume": 11.6, "hydrostatic_bulk_modulus_GPa": 16.5}, "ground_state": {"method": "r²SCAN", "program": "dft", "energy_above_hull_meV_per_atom": 50, "magnetic_order": "ferromagnetic", "kind_of_order_is_decided_in_this_method": false}, "notes_on_the_results": {"notes": ["With 2% less and more volume (steps of 0.02 in ln V), and the shape and atoms relaxed, in the same magnetic order, the pressure changes by +0.34 and −0.32 GPa, which is a bulk modulus of 16.5 GPa. Each 1% of volume changes a by 0.34% and c by 0.32%.", "The integral of the spin density's size, which is 0.08 μB per atom, changes by −26.01% when squeezed and by +20.33% when stretched, so d ln m/d ln V is 11.59. The net moment changes by −0.141 and +0.110 μB per formula unit.", "Its elastic constants didn't settle whether the structure is mechanically stable, and these results are for it with its symmetry kept.", "The remaining notes are on the crystal's structure and ground state.", "The magnetic order is undecided, since a rougher run with opposed spins, which are slight within the atomic spheres, ended near or below parallel spins and wasn't followed up. DFT often gives a metal weak moments that the real one lacks, so this one's may not be real."]}, "run_times": {"this_property": ["r²SCAN relaxation in a fixed cell, 5 runs (8 atoms, 288 k-points, spin-polarised): from 28 s (1 step) to 74 s (3 steps) on 16 vCPUs (Intel Xeon), summing to 3.7 min."]}}